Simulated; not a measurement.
{"series": "on hydroxylated β-Ga₂O₃(010), with 5.8 terminal OH and 5.8 bridging OH per nm²: GaEt₃ loses one Et after another, the first as it arrives from the gas", "what_changes": "the number of ligands already lost", "about": "These values are gathered from the members' own records, and the series may have further members that aren't given here. A pair of members is compared in the methods that have both. The methods disagree on it if two put it in opposite orders, each by more than any stated margin, and it's otherwise too close to tell if one is within that margin. Signs are counted likewise. A percentage is null where the mean size is within the margin. Agreement between methods doesn't show that they're right.", "quantities": [{"quantity": "the barrier from the lowest earlier minimum on the surface to the saddle, in eV", "methods_and_checks": ["Plane-wave PAW DFT on slabs in the DFT code, with no zero-point terms. A learned potential proposed the structures, r²SCAN+rVV10 converged them, and any other method is a single point on those. This sort of step missed our check against measurements. Against 4 measured apparent activation energies, of silanes with silica's OH and of water with Al–CH₃, with zero-point terms added, r²SCAN+rVV10 was off by 0.27 eV on average (31% of their mean size), and too low in 2. On the same structures the error was 0.26 eV (30%) in HSE06-D3(BJ), 0.28 eV (33%) in rev-vdW-DF2, 0.48 eV (56%) in RPBE. Of 5 differences over 0.3 eV between those cases, r²SCAN+rVV10 had the right sign in 3, and was off by 0.45 eV (55%) on average. One reference was measured in supercritical CO₂, and one is our slope through two measured rates. No barrier of a metal precursor, or on a nitride, was checked. As a rough test of energies, one molecule's ligand exchanges in r²SCAN+rVV10 released this share of a whole cycle's measured heat, which includes the film's condensation: 72% for Al₂O₃. RPBE has no dispersion term, so can put a state that dispersion binds, as it does a large adsorbed molecule, far too high. The methods' agreement is therefore also counted without it."], "members": [{"member": "0", "note": "Its own record lists a doubt.", "r²SCAN+rVV10": 0.75, "HSE06-D3(BJ)": 0.78, "rev-vdW-DF2": 0.72, "RPBE": 0.65, "ωB97M-V": 0.88}, {"member": "1", "r²SCAN+rVV10": 0.67, "HSE06-D3(BJ)": 0.72, "rev-vdW-DF2": 0.66, "RPBE": 0.59, "ωB97M-V": 0.84}, {"member": "2", "r²SCAN+rVV10": 1.53, "HSE06-D3(BJ)": 1.59, "rev-vdW-DF2": 1.53, "RPBE": 1.54, "ωB97M-V": 1.71}], "agreement": {"margin": 0.03, "all methods but RPBE": {"on_each_member's_sign": {"agree": 3, "disagree": 0}, "on_each_pair's_order": {"agree": 3, "disagree": 0}}, "all methods": {"on_each_member's_sign": {"agree": 3, "disagree": 0}, "on_each_pair's_order": {"agree": 3, "disagree": 0}}, "HSE06-D3(BJ) against r²SCAN+rVV10": {"on_each_member's_sign": {"agree": 3, "disagree": 0}, "on_each_pair's_order": {"agree": 3, "disagree": 0}, "mean_difference": 0.0467, "mean_absolute_difference_as_percent_of_the_mean_size": 4.7, "mean_absolute_difference_in_changes_between_members_as_percent_of_their_mean_size": 3.5}, "rev-vdW-DF2 against r²SCAN+rVV10": {"on_each_member's_sign": {"agree": 3, "disagree": 0}, "on_each_pair's_order": {"agree": 3, "disagree": 0}, "mean_difference": -0.0133, "mean_absolute_difference_as_percent_of_the_mean_size": 1.4, "mean_absolute_difference_in_changes_between_members_as_percent_of_their_mean_size": 3.5}, "ωB97M-V against r²SCAN+rVV10": {"on_each_member's_sign": {"agree": 3, "disagree": 0}, "on_each_pair's_order": {"agree": 3, "disagree": 0}, "mean_difference": 0.16, "mean_absolute_difference_as_percent_of_the_mean_size": 16.3, "mean_absolute_difference_in_changes_between_members_as_percent_of_their_mean_size": 5.8}, "RPBE against r²SCAN+rVV10": {"on_each_member's_sign": {"agree": 3, "disagree": 0}, "on_each_pair's_order": {"agree": 3, "disagree": 0}, "mean_difference": -0.0567, "mean_absolute_difference_as_percent_of_the_mean_size": 6.4, "mean_absolute_difference_in_changes_between_members_as_percent_of_their_mean_size": 12.8}}}, {"quantity": "the largest rise on the whole way from the reactants to the products, any desorption included, in eV", "methods_and_checks": ["Plane-wave PAW DFT on slabs in the DFT code, with no zero-point terms. A learned potential proposed the structures, r²SCAN+rVV10 converged them, and any other method is a single point on those. This sort of step missed our check against measurements. Against 4 measured apparent activation energies, of silanes with silica's OH and of water with Al–CH₃, with zero-point terms added, r²SCAN+rVV10 was off by 0.27 eV on average (31% of their mean size), and too low in 2. On the same structures the error was 0.26 eV (30%) in HSE06-D3(BJ), 0.28 eV (33%) in rev-vdW-DF2, 0.48 eV (56%) in RPBE. Of 5 differences over 0.3 eV between those cases, r²SCAN+rVV10 had the right sign in 3, and was off by 0.45 eV (55%) on average. One reference was measured in supercritical CO₂, and one is our slope through two measured rates. No barrier of a metal precursor, or on a nitride, was checked. As a rough test of energies, one molecule's ligand exchanges in r²SCAN+rVV10 released this share of a whole cycle's measured heat, which includes the film's condensation: 72% for Al₂O₃. RPBE has no dispersion term, so can put a state that dispersion binds, as it does a large adsorbed molecule, far too high. The methods' agreement is therefore also counted without it."], "members": [{"member": "0", "note": "Its own record lists a doubt.", "r²SCAN+rVV10": 0.75, "HSE06-D3(BJ)": 0.78, "rev-vdW-DF2": 0.72, "RPBE": 1.16, "ωB97M-V": 0.88}, {"member": "1", "r²SCAN+rVV10": 0.67, "HSE06-D3(BJ)": 0.72, "rev-vdW-DF2": 0.66, "RPBE": 0.59, "ωB97M-V": 0.84}, {"member": "2", "r²SCAN+rVV10": 1.53, "HSE06-D3(BJ)": 1.59, "rev-vdW-DF2": 1.53, "RPBE": 1.54, "ωB97M-V": 1.71}], "agreement": {"margin": 0.03, "all methods but RPBE": {"on_each_member's_sign": {"agree": 3, "disagree": 0}, "on_each_pair's_order": {"agree": 3, "disagree": 0}}, "all methods": {"on_each_member's_sign": {"agree": 3, "disagree": 0}, "on_each_pair's_order": {"agree": 3, "disagree": 0}}, "HSE06-D3(BJ) against r²SCAN+rVV10": {"on_each_member's_sign": {"agree": 3, "disagree": 0}, "on_each_pair's_order": {"agree": 3, "disagree": 0}, "mean_difference": 0.0467, "mean_absolute_difference_as_percent_of_the_mean_size": 4.7, "mean_absolute_difference_in_changes_between_members_as_percent_of_their_mean_size": 3.5}, "rev-vdW-DF2 against r²SCAN+rVV10": {"on_each_member's_sign": {"agree": 3, "disagree": 0}, "on_each_pair's_order": {"agree": 3, "disagree": 0}, "mean_difference": -0.0133, "mean_absolute_difference_as_percent_of_the_mean_size": 1.4, "mean_absolute_difference_in_changes_between_members_as_percent_of_their_mean_size": 3.5}, "ωB97M-V against r²SCAN+rVV10": {"on_each_member's_sign": {"agree": 3, "disagree": 0}, "on_each_pair's_order": {"agree": 3, "disagree": 0}, "mean_difference": 0.16, "mean_absolute_difference_as_percent_of_the_mean_size": 16.3, "mean_absolute_difference_in_changes_between_members_as_percent_of_their_mean_size": 5.8}, "RPBE against r²SCAN+rVV10": {"on_each_member's_sign": {"agree": 3, "disagree": 0}, "on_each_pair's_order": {"agree": 3, "disagree": 0}, "mean_difference": 0.113, "mean_absolute_difference_as_percent_of_the_mean_size": 16.9, "mean_absolute_difference_in_changes_between_members_as_percent_of_their_mean_size": 57.0}}}, {"quantity": "the reaction energy, in eV", "methods_and_checks": ["Plane-wave PAW DFT on slabs in the DFT code, with no zero-point terms. A learned potential proposed the structures, r²SCAN+rVV10 converged them, and any other method is a single point on those. This sort of step missed our check against measurements. Against 4 measured apparent activation energies, of silanes with silica's OH and of water with Al–CH₃, with zero-point terms added, r²SCAN+rVV10 was off by 0.27 eV on average (31% of their mean size), and too low in 2. On the same structures the error was 0.26 eV (30%) in HSE06-D3(BJ), 0.28 eV (33%) in rev-vdW-DF2, 0.48 eV (56%) in RPBE. Of 5 differences over 0.3 eV between those cases, r²SCAN+rVV10 had the right sign in 3, and was off by 0.45 eV (55%) on average. One reference was measured in supercritical CO₂, and one is our slope through two measured rates. No barrier of a metal precursor, or on a nitride, was checked. As a rough test of energies, one molecule's ligand exchanges in r²SCAN+rVV10 released this share of a whole cycle's measured heat, which includes the film's condensation: 72% for Al₂O₃. RPBE has no dispersion term, so can put a state that dispersion binds, as it does a large adsorbed molecule, far too high. The methods' agreement is therefore also counted without it."], "members": [{"member": "0", "note": "Its own record lists a doubt.", "r²SCAN+rVV10": -2.27, "HSE06-D3(BJ)": -2.2, "rev-vdW-DF2": -1.94, "RPBE": -0.78, "ωB97M-V": -2.25}, {"member": "1", "r²SCAN+rVV10": -0.36, "HSE06-D3(BJ)": -0.33, "rev-vdW-DF2": -0.39, "RPBE": -1.25, "ωB97M-V": -0.28}, {"member": "2", "r²SCAN+rVV10": 0.63, "HSE06-D3(BJ)": 0.65, "rev-vdW-DF2": 0.54, "RPBE": -0.02, "ωB97M-V": 0.66}], "agreement": {"margin": 0.03, "all methods but RPBE": {"on_each_member's_sign": {"agree": 3, "disagree": 0}, "on_each_pair's_order": {"agree": 3, "disagree": 0}}, "all methods": {"on_each_member's_sign": {"agree": 2, "disagree": 0, "too_close_to_tell": 1}, "on_each_pair's_order": {"agree": 2, "disagree": 1}}, "HSE06-D3(BJ) against r²SCAN+rVV10": {"on_each_member's_sign": {"agree": 3, "disagree": 0}, "on_each_pair's_order": {"agree": 3, "disagree": 0}, "mean_difference": 0.04, "mean_absolute_difference_as_percent_of_the_mean_size": 3.7, "mean_absolute_difference_in_changes_between_members_as_percent_of_their_mean_size": 1.7}, "rev-vdW-DF2 against r²SCAN+rVV10": {"on_each_member's_sign": {"agree": 3, "disagree": 0}, "on_each_pair's_order": {"agree": 3, "disagree": 0}, "mean_difference": 0.07, "mean_absolute_difference_as_percent_of_the_mean_size": 13.8, "mean_absolute_difference_in_changes_between_members_as_percent_of_their_mean_size": 14.5}, "ωB97M-V against r²SCAN+rVV10": {"on_each_member's_sign": {"agree": 3, "disagree": 0}, "on_each_pair's_order": {"agree": 3, "disagree": 0}, "mean_difference": 0.0433, "mean_absolute_difference_as_percent_of_the_mean_size": 4.0, "mean_absolute_difference_in_changes_between_members_as_percent_of_their_mean_size": 2.1}, "RPBE against r²SCAN+rVV10": {"on_each_member's_sign": {"agree": 2, "disagree": 0, "too_close_to_tell": 1}, "on_each_pair's_order": {"agree": 2, "disagree": 1}, "mean_difference": -0.0167, "mean_absolute_difference_as_percent_of_the_mean_size": 92.9, "mean_absolute_difference_in_changes_between_members_as_percent_of_their_mean_size": 82.1}}}]}